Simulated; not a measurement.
{"property": "energy of a planar fault", "host": "CdS", "host_structure": "zinc-blende", "fault": "coherent twin boundary on (1 1 1)", "series": ["The coherent twin boundary on (1 1 1) in zinc-blende crystals", "Planar faults in zinc-blende CdS"], "definition": "The energy is the excess over the perfect crystal, for each unit of the fault's area. The twin is a rotated one, which keeps the crystal's polarity. A negative energy means that the faulted crystal lies below the perfect one.", "method": "r²SCAN, with plane waves and PAW, in a periodic cell of 40 atoms with no vacuum, and two boundaries in its 68 Å. The stacking defines the structure, so none was searched for. The atoms and the cell relaxed along the normal, keeping the threefold symmetry. The plane waves faded out smoothly about a cutoff of 390 eV, with Gaussian smearing of 0.01 eV, and energies are taken to zero width. It was relaxed on 7×7×1 k-points, and its energy is on 11×11×1. The DFT code's search for lower electronic states ran on each final structure, and included magnetic ones. HSE06, PBEsol and LDA repeated it as single points on r²SCAN's structures, at 300, 300 and 300 eV. The structures were scaled by 0.991 for PBEsol and 0.980 for LDA, which brings the pure host to that functional's own volume. HSE06 took the coarser mesh, and its energies add r²SCAN's change from that to the finer one. TASK gave band edges alone. There is no spin–orbit coupling, and no vibration or temperature. Neighbours are listed out to 3.10 Å, or to 1.22 times the nearest one's distance if that is more.", "known_errors": "Against measured intrinsic, I2 and single Shockley faults in 20 semiconductors, the median error was 10% (6 mJ/m²) in r²SCAN, 11% in HSE06, 18% in PBEsol and 29% in LDA. r²SCAN missed by a factor of 1.7 to 4.6 in ZnO, where it was low, and in GaN, InN, BeO, ZnS and ZnSe, where it was high. Other stackings' energies weren't checked. Cells half as long again moved 14 faults' energies by 1.2 mJ/m² (0.5%) on average, and at most by 9 (2.5%).", "fault_energy_mJ_per_m2": {"r2SCAN": -5.8, "HSE06": -5.7, "PBEsol": -3.5, "LDA": -2.3}, "agreement": "The methods agree on the sign. They span 3.5, or 81% of their mean size.", "band_edges": {"about": "These are one-electron levels of the repeated cell, with no exciton. Each shift is from the perfect crystal's edge, aligned by the atoms' potentials midway between faults, and a narrowing over the gap means that the bands overlap. r²SCAN looked for the edges at the crystal's valleys and along lines of the plane's zone, and the other functionals took its best k-points, which are in the cell's first two reciprocal vectors. A share is a level's within 4 Å of a fault's middle, where 20% of the atoms lie. A level that the fault binds weakly or repels depends on the faults' spacing, and on the field that their steps of potential leave between them. A shift away from the gap comes from the repetition, and a lone fault has none. Against 12 measured falls of an exciton's energy at stacking faults, HSE06's narrowing had a median error of 23% (0.03 eV). It was within 15% for six of seven faults in 4H-SiC and 78% too large for the (4,1) fault, and 31 to 52% too small in GaN, ZnO and GaAs. Other boundaries' levels weren't checked. Cells half as long again moved five narrowings by 0.02 eV (14%) on average, and more than doubled 3C-SiC's, which is polar.", "HSE06": {"perfect_gap_eV": 2.108, "narrowing_eV": -0.007, "last_filled_level": {"shift_eV": 0.001, "share_near_a_fault": 0.21, "k_in_the_plane": [0.0, 0.0]}, "first_empty_level": {"shift_eV": 0.008, "share_near_a_fault": 0.18, "k_in_the_plane": [0.0, 0.0]}}, "r2SCAN": {"perfect_gap_eV": 1.55, "narrowing_eV": -0.007, "last_filled_level": {"shift_eV": 0.001, "share_near_a_fault": 0.21, "k_in_the_plane": [0.0, 0.0]}, "first_empty_level": {"shift_eV": 0.008, "share_near_a_fault": 0.18, "k_in_the_plane": [0.0, 0.0]}}, "TASK": {"perfect_gap_eV": 2.653, "narrowing_eV": -0.008, "last_filled_level": {"shift_eV": 0.002, "share_near_a_fault": 0.2, "k_in_the_plane": [0.0, 0.0]}, "first_empty_level": {"shift_eV": 0.01, "share_near_a_fault": 0.18, "k_in_the_plane": [0.0, 0.0]}}, "agreement_on_the_narrowing": "Every method is within 0.01 of zero."}, "rise_in_an_electron's_potential_energy_across_the_fault_towards_the_cation_face_eV": {"r2SCAN": 0.037, "HSE06": 0.039, "PBEsol": 0.033, "LDA": 0.03}, "at_the_fault_r2SCAN": {"energy_for_each_cell_of_the_plane_meV": -5.4, "area_of_that_cell_ang2": 14.96, "on_the_coarser_mesh_mJ_per_m2": -5.8, "expansion_along_the_normal_ang": -0.004, "before_relaxing_mJ_per_m2": -5.8, "layers_by_cubic_or_hexagonal_stacking": "ccccchccccccccchcccc", "nearest_inequivalent_atoms": [{"element": "Cd", "height_ang": -4.67, "stacking": "cubic", "neighbours_ang": "4 S at 2.545", "bader_charge_e": 0.94}, {"element": "S", "height_ang": -2.12, "stacking": "cubic", "neighbours_ang": "4 Cd at 2.545", "bader_charge_e": -0.94}, {"element": "Cd", "height_ang": -1.27, "stacking": "hexagonal", "neighbours_ang": "4 S at 2.545", "bader_charge_e": 0.94}, {"element": "S", "height_ang": 1.27, "stacking": "hexagonal", "neighbours_ang": "4 Cd at 2.544", "bader_charge_e": -0.94}, {"element": "Cd", "height_ang": 2.12, "stacking": "cubic", "neighbours_ang": "4 S at 2.544", "bader_charge_e": 0.94}, {"element": "S", "height_ang": 4.66, "stacking": "cubic", "neighbours_ang": "4 Cd at 2.545", "bader_charge_e": -0.94}]}, "perfect_crystal_r2SCAN": {"space_group": "F-43m (216)", "unstrained_cell_to_which_the_indices_refer": {"a_ang": 5.878, "b_ang": 5.878, "c_ang": 5.878, "alpha": 90.0, "beta": 90.0, "gamma": 90.0}, "bulk_modulus_at_fixed_shape_and_sites_GPa": 61, "unstrained_gap_eV": 1.55, "atoms": [{"element": "S", "neighbours_ang": "4 Cd at 2.545", "bader_charge_e": -0.94}, {"element": "Cd", "neighbours_ang": "4 S at 2.545", "bader_charge_e": 0.94}]}, "structure_r2SCAN": {"space_group": "P6_3mc (186)", "cell_ang": [[4.156, 0.0, 0.0], [2.078, 3.599, 0.0], [0.0, 0.0, 67.86]], "atoms_ang": ["Cd 0.000 0.000 0.004", "S 0.000 0.000 2.549", "Cd 4.156 2.400 3.397", "S 4.156 2.400 5.942", "Cd 2.078 1.200 6.790", "S 2.078 1.200 9.336", "Cd 0.000 0.000 10.184", "S 0.000 0.000 12.729", "Cd 4.156 2.400 13.577", "S 4.156 2.400 16.122", "Cd 2.078 1.200 16.971", "S 2.078 1.200 19.516", "Cd 4.156 2.400 20.360", "S 4.156 2.400 22.906", "Cd 0.000 0.000 23.754", "S 0.000 0.000 26.299", "Cd 2.078 1.200 27.147", "S 2.078 1.200 29.692", "Cd 4.156 2.400 30.540", "S 4.156 2.400 33.086", "Cd 0.000 0.000 33.933", "S 0.000 0.000 36.479", "Cd 2.078 1.200 37.327", "S 2.078 1.200 39.872", "Cd 4.156 2.400 40.720", "S 4.156 2.400 43.266", "Cd 0.000 0.000 44.113", "S 0.000 0.000 46.659", "Cd 2.078 1.200 47.507", "S 2.078 1.200 50.052", "Cd 4.156 2.400 50.901", "S 4.156 2.400 53.446", "Cd 2.078 1.200 54.290", "S 2.078 1.200 56.836", "Cd 0.000 0.000 57.683", "S 0.000 0.000 60.229", "Cd 4.156 2.400 61.077", "S 4.156 2.400 63.622", "Cd 2.078 1.200 64.470", "S 2.078 1.200 67.015"]}, "run_times": ["r²SCAN relaxation of the perfect crystal, in the DFT code (2 atoms): 7 s on 8 vCPUs (AMD EPYC).", "r²SCAN relaxation of a fault, with single points of it and of the perfect crystal, in the DFT code (40 atoms): 282 s on 16 vCPUs (AMD EPYC).", "HSE06 single points on r²SCAN's structures, in the DFT code (40 atoms): 712 s on 16 vCPUs (AMD EPYC).", "PBEsol search for the perfect crystal's volume, in the DFT code (2 atoms): 15 s on 8 vCPUs (Intel Xeon).", "PBEsol single points on r²SCAN's structures, in the DFT code (40 atoms): 116 s on 16 vCPUs (AMD EPYC 9755).", "LDA search for the perfect crystal's volume, in the DFT code (2 atoms): 14 s on 8 vCPUs (Intel Xeon).", "LDA single points on r²SCAN's structures, in the DFT code (40 atoms): 110 s on 16 vCPUs (AMD EPYC 9755).", "TASK single points on r²SCAN's structures, in the DFT code (40 atoms): 478 s on 16 vCPUs (Intel Xeon)."]}